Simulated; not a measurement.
{"formula": "AlTaS4", "space_group": "P2/m", "property": "spin–orbit splittings at the band edges", "method": {"name": "r²SCAN with spin–orbit coupling", "program": "dft", "known_error": "In our tests on 11 semiconductors with no atom heavier than tellurium, r²SCAN's split-off energies were typically 5% under the measured ones (in Carrier and Wei, arXiv:cond-mat/0403409), while its gaps are usually too narrow, and its spin splittings have had only one test against measurement (Sakano et al., arXiv:1205.3005)."}, "notes": ["The bands, and so the gap, were made self-consistent with spin–orbit coupling, with no atom moved.", "The crystal has an inversion, which with time reversal keeps every level twofold, so no band's spins are split."], "caution": "The crystal's structure or ground state is in some doubt; see the notes after the results.", "structure": {"cell": {"a": 6.035, "b": 3.431, "c": 6.254, "beta": 109.13}, "sites": [["Al", "1a", 0, 0, 0], ["Ta", "1e", 0.5, 0.5, 0], ["S", "2m", 0.2567, 0, 0.7553], ["S", "2n", 0.237, 0.5, 0.2262]], "relaxed_in": "r²SCAN+rVV10", "starting_structure": "a calculated one from the Alexandria database"}, "values": {"r²SCAN_gap_without_the_coupling_eV": 0.19, "r²SCAN_gap_with_the_coupling_eV": 0.17, "valence_top_at": "Γ", "conduction_bottom_at": "Γ", "valence_spin_splitting_meV": 0, "valence_spin_splitting_coefficient_α_eV_Å": 0, "conduction_spin_splitting_meV": 0, "conduction_spin_splitting_coefficient_α_eV_Å": 0}, "ground_state": {"method": "r²SCAN+rVV10", "program": "dft", "energy_above_hull_meV_per_atom": 47, "magnetic_order": "none"}, "notes_on_the_results": {"notes": ["Without the coupling, the valence edge at Γ has three levels within 210 meV. With it, the second pair of levels there lies 167 meV lower than the first, and the third 299 meV lower. The closest fit to one threefold level has a split-off energy of 164 meV. That doesn't count as a value, since the coupling may have carried them past the other edge.", "Without the coupling, the conduction edge isn't a threefold level that lies clear of the other bands, so it gets no split-off energy.", "The remaining notes are on the crystal's structure and ground state.", "In r²SCAN+rVV10, a gap as narrow as this crystal's is often half the real one, or less."]}, "run_times": {"this_property": ["r²SCAN single point, 2 runs (6 atoms): 6 s (80 k-points) and 9 s (324 k-points) on 4 vCPUs (AMD EPYC).", "r²SCAN single point with band energies (6 atoms, 180 k-points, bands at 295 k-points): 7 s on 16 vCPUs (AMD EPYC).", "r²SCAN single point with band energies (6 atoms, 180 k-points, bands at 21 k-points): 8 s on 4 vCPUs (AMD EPYC).", "r²SCAN+SOC single point with band energies (6 atoms, 120 k-points, with a search for the band edges over many further k-points): 6 s on 16 vCPUs (AMD EPYC).", "Together these used 5.0 vCPU-minutes."]}}